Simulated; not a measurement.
{"formula": "BeSiAsP", "space_group": "Cc", "property": "doping limits", "method": {"name": "r²SCAN supercells of the charged native defects, at one k-point, corrected for their size, and set against HSE06's band edges", "program": "VASP 6.6.1, with our DFT code for the band edges and the permittivity, and pydefect 0.10.1 for the correction", "known_error": "Where two crystals' limits differed by 0.75 eV or more, the one with the lower value had reached the higher measured carrier density in 26 of 26 p-type pairs, mostly against three oxides, and 36 of 47 n-type ones, and in wide gaps the limits can be too hopeful by 0.7 eV or more."}, "notes": ["The limits are from vacancies of Be, Si, As and P; interstitial Be, Si, As and P; the antisites P on Be, P on Si, As on Be, As on Si, Be on P, Be on As, Si on Be, Be on Si, Si on P and Si on As. Net charges are in brackets, with any spin. With its electrons paired, each is taken at its usual charges, or, if it has none, at growing charges of both signs, up to one that is too great for it, and beyond 4 only as far as its ions' full charges lead. Unpaired electrons are tried where one of those states has a level for them. A listed state needn't be the defect's stable one anywhere in the gap, and at a high charge may include carriers that the host traps beside it. The supercell has 48 atoms, and its images lie 9.8 Å apart. There, at one mean-value k-point, away from Γ, VASP relaxed 115 defect structures with PBEsol, and then, with r²SCAN, each defect's best at each charge that it held. A relaxation stops, often at its first step in the second functional, once it is predicted to gain under 4 meV more in the first or 8 meV in the second, and that gain is counted. One that runs out of steps may have up to 50 meV left. The size correction (after Kumagai and Oba) uses a static permittivity of 10.1 to 10.5 by axis.", "A limit is the Fermi level at which the first of these native defects costs nothing, and says nothing of whether a dopant dissolves or is shallow.", "The remaining notes are on the crystal's structure and ground state.", "The gap in r²SCAN is typically 20 to 30% too narrow, by our tests."], "structure": {"cell": {"a": 7.39, "b": 7.39, "c": 6.372, "beta": 125.22}, "sites": [["Be", "4a", 0, 0.133, 0], ["Si", "4a", 0.0134, 0.3807, 0.4999], ["As", "4a", 0.1241, 0.1164, 0.7501], ["P", "4a", 0.1392, 0.3685, 0.2499]], "relaxed_in": "r²SCAN", "starting_structure": "a calculated one from the Open Quantum Materials Database"}, "values": {"host_band_gap_eV": 1.71, "p_type_limit_above_valence_band_eV": -0.2, "n_type_limit_below_conduction_band_eV": -0.03, "growth_for_these_limits": "the best for each doping"}, "ground_state": {"method": "r²SCAN", "program": "our DFT code", "energy_above_hull_meV_per_atom": 4, "magnetic_order": "none"}, "notes_on_the_results": {"notes": ["Aligned by the mean electrostatic potential, HSE06's valence-band top lies 0.28 eV below r²SCAN's, and its conduction-band bottom 0.08 eV above r²SCAN's, whose gap is 1.35 eV with the supercell's settings. The chemical potentials are bounded by the crystal's competing phases, calculated in our DFT code with r²SCAN at 0 K. Any lower form of its own formula is ignored. These energies put the crystal 4 meV per atom above its competing phases of other formulas, which is within the functional's error, so it is taken as level with them, which narrows the chemical potentials' range or fixes them.", "p-type limit: −0.20 eV, counted from the valence-band top into the gap, and so inside the band. Only with the Fermi level there would Si on Be (2+) cost nothing. By HSE06's edges that is too near the edge to tell whether p-type doping is hindered. This is with chemical potentials, counted from the elements at 0 K, of −0.16 eV for Be, −0.47 eV for Si, −0.28 eV for As and −0.59 eV for P, in equilibrium with solid BeSiAs₂ from the Materials Project, solid BeSiP₂ from the Materials Project, solid BeAs₂ (structure by analogy) and solid Be₃P₂ (structure by analogy). The limit depends on how stable solid BeAs₂ and solid Be₃P₂ really are, for which only a predicted structure was used.", "In that growth, with the Fermi level at the valence-band top, the formation energies, in the order in which the donors would pin it, are 0.39 eV for Si on Be (2+), 0.36 eV for As on Si (+), 0.37 eV for P on Si (+), 1.06 eV for interstitial Be (2+), 1.97 eV for As on Be (3+), 2.06 eV for P on Be (3+), 1.96 eV for As on Be (2+, spin 1/2), 2.25 eV for P on Be (2+, spin 1/2), 3.94 eV for Be on P (3+), 4.24 eV for interstitial As (3+), 4.30 eV for interstitial P (3+), 5.73 eV for interstitial Si (4+), 3.03 eV for Be on P (2+, spin 1/2), 4.73 eV for interstitial Si (3+, spin 1/2), 3.33 eV for interstitial Si (2+), 1.76 eV for Si on Be (+, spin 1/2), 3.80 eV for interstitial P (2+, spin 1/2), 3.94 eV for interstitial As (2+, spin 1/2), 2.14 eV for interstitial Be (+, spin 1/2), 2.18 eV for the P vacancy (+), 2.24 eV for the As vacancy (+), 2.41 eV for As on Be (+), 2.60 eV for Be on P (+), 2.62 eV for Be on As (+), 2.86 eV for P on Be (+), 3.34 eV for interstitial P (+), 3.69 eV for interstitial As (+) and 4.35 eV for interstitial Si (+, spin 1/2). Where a defect costs more at a greater charge, by these energies it never takes that charge with the Fermi level in the gap. Si on Be (2+) has 2 P at 2.26 Å and 2 As at 2.35 Å, where Be had 2 P at 2.18 Å and 2 As at 2.25 Å.", "n-type limit: −0.03 eV, counted from the conduction-band bottom into the gap, and so inside the band. Only with the Fermi level there would Be on Si (2−) cost nothing. By HSE06's edges that is too near the edge to tell whether n-type doping is hindered. This is with chemical potentials, counted from the elements at 0 K, of −0.85 eV for Be, −0.16 eV for Si, −0.09 eV for As and −0.41 eV for P, in equilibrium with solid BeSiAs₂ from the Materials Project, solid BeSiP₂ from the Materials Project, solid SiAs (structure by analogy) and solid SiAs₂ from the Materials Project. The limit depends on how stable solid SiAs really is, for which only a predicted structure was used.", "In that growth, with the Fermi level at the conduction-band bottom, the formation energies, in the order in which the acceptors would pin it, are 0.05 eV for Be on Si (2−), 0.53 eV for the Be vacancy (2−), 3.43 eV for the Si vacancy (4−), 0.87 eV for Si on As (−), 2.76 eV for the Si vacancy (3−, spin 1/2), 0.98 eV for Si on P (−), 1.17 eV for Be on Si (−, spin 1/2), 1.50 eV for the Be vacancy (−, spin 1/2), 4.82 eV for Be on As (3−), 4.88 eV for Be on P (3−), 5.07 eV for the As vacancy (3−), 3.88 eV for the As vacancy (2−, spin 1/2), 3.90 eV for Be on As (2−, spin 1/2), 5.91 eV for interstitial P (3−), 3.98 eV for Be on P (2−, spin 1/2), 7.49 eV for interstitial As (3−), 2.93 eV for the P vacancy (−), 3.05 eV for the As vacancy (−), 3.57 eV for interstitial P (−), 3.62 eV for Be on As (−, spin 1), 3.66 eV for Be on P (−, spin 1) and 4.00 eV for interstitial As (−). Where a defect costs more at a greater charge, by these energies it never takes that charge with the Fermi level in the gap. Be on Si (2−) has 2 P at 2.17 Å and 2 As at 2.26 Å, where Si had 2 P at 2.26 Å and 2 As at 2.35 Å.", "The P vacancy (3+), the P vacancy (2+), the As vacancy (3+), the As vacancy (2+), Be on P (5+), Be on P (4+), Be on As (3+) and Be on As (2+) are left out, since each doesn't hold that charge here, and takes electrons from the valence band or from distant atoms. The P vacancy (3−), the P vacancy (2−), interstitial P (2−) and interstitial As (2−) are left out, since each doesn't hold that charge here, and gives electrons to the conduction band or to distant atoms. Whether a defect holds a charge was tested only in PBEsol or r²SCAN, so a state that is left out might be held with the Fermi level between r²SCAN's band edge and HSE06's. Both limits lie beyond r²SCAN's own band edges, so such a state could pin the Fermi level sooner. A hole or an electron in a wide orbital that is made of a band's own states is taken to move with that band's edge from r²SCAN to HSE06. The formation energies above include that change, which is 0.56 eV for interstitial Si (4+), 0.28 eV for interstitial Si (3+, spin 1/2), 0.56 eV for Be on P (3+), 0.08 eV for Si on Be (+, spin 1/2), 0.16 eV for the As vacancy (3−), 0.08 eV for the As vacancy (2−, spin 1/2), 0.28 eV for the Be vacancy (−, spin 1/2) and 0.28 eV for Be on Si (−, spin 1/2)."]}, "run_times": {"this_property": ["Our DFT code, r²SCAN single point (8 atoms, 75 k-points): 9 s on 4 vCPUs (AMD EPYC).", "Our DFT code, HSE06 single point with band energies, 2 runs (8 atoms, 5×5×5 k-mesh): 47 s (bands at 1 k-point) and 58 s (bands at 2 k-points) on 16 vCPUs (AMD EPYC).", "Our DFT code, r²SCAN single point with band energies (8 atoms, 128 k-points, bands at 4 k-points): 12 s on 4 vCPUs (AMD EPYC).", "Our DFT code, r²SCAN DFPT Γ-point phonons, permittivity and Born charges with their ground state (8 atoms, 147 k-points, 686-point k-mesh for the density and further k-points of its own for the field's response): 75 s on 16 vCPUs (AMD EPYC).", "pydefect, finite-size charge corrections, 167 runs: 1 to 3 s each on 4 vCPUs, summing to 5.8 min.", "Its runs, timed or not, include those on the perfect crystal, and any on an element, but not those behind its hull of competing phases."]}}